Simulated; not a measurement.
{"formula": "UHTe2", "space_group": "R3m", "property": "refractive index and optical absorption", "method": {"name": "r²SCAN+rVV10 by independent particles, moved to HSE06's gap, without excitons, local fields, phonons or spin–orbit coupling", "program": "dft", "known_error": "We have no test on magnets, and in our tests on 54 other crystals with direct gaps over 1.2 eV, it missed the refractive index measured below the gap by 3% on average."}, "notes": ["Spin–orbit coupling, which is left out, splits a partly filled f shell, and may change the gap and this spectrum markedly.", "The onsets share the error of HSE06's gap. We have no test on such magnets, and in our tests on four magnetic dioxides of actinides HSE06 missed the measured gap by 0.3 eV on average.", "The remaining notes are on the crystal's structure and ground state.", "A partly filled 5f shell has several states in r²SCAN, and a calculation can end in one that is up to 0.1 eV per atom above the lowest, with another gap and another ranking of the magnetic orders.", "The ground state's moments on uranium are the spins alone, without the orbital moments that spin–orbit coupling brings. The real moments on uranium, and their order, may be quite different, or they may vanish.", "r²SCAN puts the filled 5f levels of uranium too high and the empty ones too low, so the real gap may be much wider than r²SCAN's.", "The ground state's two gaps alone don't show whether spin–orbit coupling has inverted the bands.", "r²SCAN+rVV10 can choose the wrong magnetic order, or give one to a crystal that really has none."], "caution": "Some of these results are doubtful; see the notes after them.", "structure": {"cell": {"a": 3.928, "c": 22.121}, "sites": [["U", "3a", 0, 0, 0], ["H", "3a", 0, 0, 0.3332], ["Te", "3a", 0, 0, 0.5742], ["Te", "3a", 0, 0, 0.7587]], "relaxed_in": "r²SCAN+rVV10", "starting_structure": "a calculated one from the Alexandria database"}, "values": {"refractive_index_at_long_wavelengths": 4.16, "electronic_permittivity": 17.3, "refractive_index_at_589_nm": 3.73, "refractive_index_at_589_nm_by_polarisation": {"across c": 3.69, "along c": 3.86}, "birefringence_at_long_wavelengths": 0.988, "birefringence_at_589_nm": 0.696, "abbe_number": null, "onset_of_direct_absorption_at_1_per_μm_eV": 0.87, "onset_above_band_gap_eV": 0.01, "onset_of_direct_absorption_at_10_per_μm_eV": 0.88, "direct_absorption_at_589_nm_per_μm": 39, "efficiency_of_an_ideal_solar_cell_0.5_μm_thick_by_direct_absorption_percent": 27.4}, "ground_state": {"method": "r²SCAN+rVV10", "program": "dft", "energy_above_hull_meV_per_atom": 94, "magnetic_order": "antiferromagnetic"}, "notes_on_the_results": {"notes": ["Every transition is moved up by 0.61 eV, which makes the least direct gap 0.87 eV, as in HSE06. That is also its band gap, to within 0.02 eV.", "The transition across r²SCAN+rVV10's least direct gap is weak: its Kane energy 2|p|²/m is 0.09 eV, as a mean over polarisations (0.13 across c and 0.01 along c). The first transition at that point whose mean Kane energy is 1 eV or more lies 2.31 eV higher. But absorption is strong just above that gap, so the transition across the least direct gap doesn't describe the edge.", "The polarisations' onsets lie close together: their spread, from where one reaches 1 per μm to where all do, is 0.01 eV.", "Up to 8 eV, the mean ε₂, smoothed by 0.1 eV, has peaks of 16 at 1.0 eV, 15 at 2.3 eV and 12 at 6.1 eV.", "Light of 589 nm lies above the direct gap, so the index there is the real part of a complex one, which we haven't tested and which can change fast with the wavelength. The mean index doesn't rise from 656 nm to 486, where it is 4.15 and 3.08, so it has no Abbe number.", "Sunlight (AM1.5G) offers 52.2 mA/cm² above the band gap of 0.86 eV, of which a film 500 nm thick on a mirror, with no reflection at its front, absorbs 52.1. With only the radiative loss of a perfect absorber with that gap, a film's efficiency would be 27.4%. That is as uncertain as the absorption near the edge.", "The shift exceeds the gap that it corrects, so the strength of the absorption near the edge is uncertain. Where that absorption is strong, the index is uncertain too, even at long wavelengths. In a magnet one shift for all transitions is crude, and those within an ion's own shell, which colour many such crystals, are missing. Its magnetic order, with its orbitals, has less symmetry than the given structure, and so adds to any difference between polarisations. Domains, or warmth, would average that part out. Local fields would lower the index and the absorption most for light polarised perpendicular to its layers. In our tests on four layered semiconductors, that index less the one within the layers was 0.2 to 0.6 too high, so a large birefringence may be half the real one, and a small one many times too small or of the wrong sign. With uranium, spin–orbit coupling could lower the edge by anything from almost nothing to about 1.2 eV, and no value from this spectrum is corrected for that. If p, d or f levels of uranium and Te form a band edge, spin–orbit coupling mixes them, which can brighten a weak or forbidden transition, though not one that parity forbids. r²SCAN+rVV10 misplaces the f levels of uranium, so the transitions from or to them are unreliable.", "The order of its spins splits polarisations that the given structure makes alike, so the spread of the onsets is unsure, and the birefringence may owe something to that order.", "The remaining notes are on the crystal's structure and ground state.", "The crystal's relaxation began in space group Cm with 4 atoms in the primitive cell, and ended within 0.03 Å of the higher symmetry of space group R3m.", "In its magnetic order, a distortion strains the crystal by up to 0.2% and shifts atoms by up to 0.02 Å, which is averaged out in the structure that is given."]}, "run_times": {"this_property": ["HSE06 single point with band energies, 3 runs (16 atoms, 3×3×3 k-mesh, spin-polarised): from 15 min (bands at 7 k-points) to 38 min (bands at 9 k-points) on 16 vCPUs, summing to 88 min.", "PBEsol+U single point, 2 runs (16 atoms, 6 k-points, spin-polarised): 36 s to 4.0 min each on 4 vCPUs (Intel Xeon).", "PBEsol+U search for the lowest filling of the orbitals (16 atoms, 6 k-points, spin-polarised, light settings): 8.5 min on 4 vCPUs (Intel Xeon).", "r²SCAN+rVV10 single point with independent-particle optics, 2 runs (16 atoms, 128 k-points, spin-polarised): 70 s (1 k-point for the optics, 69 empty bands) and 33 min (121 empty bands, k·p interpolation between the k-points) on 16 vCPUs.", "Together these used 33 vCPU-hours."]}}